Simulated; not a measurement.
{"formula": "La2CoRhN", "space_group": "P4/mmm", "property": "magnetic moments under pressure", "method": {"name": "r²SCAN, from cells of slightly less and more volume with the shape and atoms relaxed, at 0 K", "program": "dft", "known_error": "In our tests of r²SCAN on three strongly magnetic metals, the net moment's fall with pressure was within 12% of the measured one in two of them, but three times too small in YFe₂, and in 29 crystals whose d ln m/d ln V was 1 or more, another meta-GGA found no magnetic order in half, and typically differed by a factor of two in the rest."}, "notes": ["The remaining notes are on the crystal's structure and ground state.", "r²SCAN can give a metal moments that are too large, or that the real one lacks, and can choose the wrong order.", "r²SCAN puts the magnetic metals Cr, Fe and Co too low in energy beside many of their compounds, so this crystal's energy above the hull may be too high."], "values": {"log_moment_slope_with_log_volume": 0.9, "hydrostatic_bulk_modulus_GPa": 107}, "structure": {"cell": {"a": 5.154, "c": 3.653}, "sites": [["La", "2e", 0, 0.5, 0.5], ["Co", "1a", 0, 0, 0], ["Rh", "1c", 0.5, 0.5, 0], ["N", "1b", 0, 0, 0.5]], "relaxed_in": "r²SCAN", "starting_structure": "a calculated one from the Alexandria database"}, "ground_state": {"method": "r²SCAN", "program": "dft", "energy_above_hull_meV_per_atom": 168, "magnetic_order": "antiferromagnetic"}, "notes_on_the_results": {"notes": ["With 2% less and more volume (steps of 0.02 in ln V), and the shape and atoms relaxed, in the same magnetic order, the pressure changes by +2.23 and −2.05 GPa, which is a bulk modulus of 107 GPa. Each 1% of volume changes a by 0.38% and c by 0.24%.", "The integral of the spin density's size, which is 0.49 μB per atom, changes by −1.81% when squeezed and by +1.78% when stretched, so d ln m/d ln V is 0.90."]}, "run_times": {"this_property": ["r²SCAN relaxation in a fixed cell, 5 runs (10 atoms, 448 k-points, spin-polarised, 1 step): 9 to 43 s each on 16 vCPUs, summing to 2.1 min."]}}